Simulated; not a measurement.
{"series": "Interstitial H inside the electrode, for amorphous Al₂O₃ between electrodes, by the electrode", "what_changes": "the electrode", "about": "These values are gathered from the members' own records, and the series may have further members that aren't given here. A pair of members is compared in the methods that have both. The methods disagree on it if two put it in opposite orders, each by more than any stated margin, and it's otherwise too close to tell if one is within that margin. Signs are counted likewise. A percentage is null where the mean size is within the margin. Agreement between methods doesn't show that they're right.", "quantities": [{"quantity": "the formation energy at the electrode's Fermi level, with atoms from their elements, in eV", "methods_and_checks": ["Plane-wave PAW DFT, with waves that fade out about a cutoff of 510 eV and end at 561, a shifted 2×2×1 k-mesh and 0.2 eV of Gaussian smearing, extrapolated to none. The meta-GGA r²SCAN relaxed all the atoms, and so did the screened hybrid HSE06 for a defect that was put over 3.5 Å into the oxide. The other values, with the meta-GGA LAK's and the GGA PBEsol's, are single points on r²SCAN's structures. Each functional's last run had a search for lower electronic states, and a free spin unless a note says otherwise. A hybrid gives the oxide the widest gap of these, and is the least suited to the metal. Against 10 measured barriers for electrons, in stacks with stoichiometric interfaces, HSE06 was 1.34 eV off on average (42% of their size), mostly too low. That failed our check, as it did no better between like cases than predicting no change. Against 8 measured barriers for electrons, in stacks with oxidised interfaces, HSE06 was 0.80 eV off on average (25% of their size), mostly too low. That failed our check, as it did no better between like cases than predicting no change. A defect's shift of the barrier had the measured sign in 9 of 9 cases in HSE06, as a median over sites, though 7 of those medians were under 0.1 eV. No formation energy or size of a shift was checked. The members also differ in their sites' own bonding. Each stack has its own density, of 6 to 11 × 10¹³ defects per cm², and no energy is corrected to a lone defect."], "members": [{"member": "Mo(110) with 6.2 more O per nm², 3.3 Å inside the electrode from interface 1", "HSE06": 0.35, "LAK": 0.49, "r²SCAN": 0.42, "PBEsol": 0.23}, {"member": "Mo(110), 2.7 Å inside the electrode from interface 1", "HSE06": 0.35, "LAK": 0.48, "r²SCAN": 0.43, "PBEsol": 0.26}, {"member": "Ru(0001), 3.1 Å inside the electrode from interface 1", "note": "With a free spin HSE06 makes a false magnet of this electrode (0.30 μB on its average atom), so its values here have no spin. ", "HSE06": 0.2, "LAK": 0.38, "r²SCAN": 0.31, "PBEsol": 0.08}, {"member": "TiN(001) with 5.2 more O per nm², 3.2 Å inside the electrode from interface 1"}, {"member": "TiN(001), 3.6 Å inside the electrode from interface 2", "note": "The defect's forces on r²SCAN's structure reach 0.6 eV/Å in PBEsol, so a relaxation of its own would lower that energy. In r²SCAN this glass's bands lie about 0.6 eV lower in its middle than near its faces, which a charged defect feels, and which the given edges average out. ", "HSE06": 2.35, "LAK": 2.53, "r²SCAN": 2.42, "PBEsol": 2.12}, {"member": "W(110) with 6.2 more O per nm², 3.8 Å inside the electrode from interface 1", "HSE06": 0.76, "LAK": 0.94, "r²SCAN": 0.79, "PBEsol": 0.59}]}, {"quantity": "the shift of the electron barrier at the nearer interface, scaled in proportion to 10¹⁴ defects per cm², in eV", "methods_and_checks": ["Plane-wave PAW DFT, with waves that fade out about a cutoff of 510 eV and end at 561, a shifted 2×2×1 k-mesh and 0.2 eV of Gaussian smearing, extrapolated to none. The meta-GGA r²SCAN relaxed all the atoms, and so did the screened hybrid HSE06 for a defect that was put over 3.5 Å into the oxide. The other values, with the meta-GGA LAK's and the GGA PBEsol's, are single points on r²SCAN's structures. Each functional's last run had a search for lower electronic states, and a free spin unless a note says otherwise. A hybrid gives the oxide the widest gap of these, and is the least suited to the metal. Against 10 measured barriers for electrons, in stacks with stoichiometric interfaces, HSE06 was 1.34 eV off on average (42% of their size), mostly too low. That failed our check, as it did no better between like cases than predicting no change. Against 8 measured barriers for electrons, in stacks with oxidised interfaces, HSE06 was 0.80 eV off on average (25% of their size), mostly too low. That failed our check, as it did no better between like cases than predicting no change. A defect's shift of the barrier had the measured sign in 9 of 9 cases in HSE06, as a median over sites, though 7 of those medians were under 0.1 eV. No formation energy or size of a shift was checked. The members also differ in their sites' own bonding. Each stack has its own density, of 6 to 11 × 10¹³ defects per cm², and no energy is corrected to a lone defect."], "members": [{"member": "Mo(110) with 6.2 more O per nm², 3.3 Å inside the electrode from interface 1", "HSE06": -0.03, "LAK": -0.03, "r²SCAN": -0.03, "PBEsol": -0.03}, {"member": "Mo(110), 2.7 Å inside the electrode from interface 1", "HSE06": 0.02, "LAK": 0.03, "r²SCAN": 0.03, "PBEsol": 0.02}, {"member": "Ru(0001), 3.1 Å inside the electrode from interface 1", "note": "With a free spin HSE06 makes a false magnet of this electrode (0.30 μB on its average atom), so its values here have no spin. ", "HSE06": 0.01, "LAK": 0.01, "r²SCAN": 0.01, "PBEsol": 0.01}, {"member": "TiN(001) with 5.2 more O per nm², 3.2 Å inside the electrode from interface 1", "HSE06": -0.03, "LAK": -0.03, "r²SCAN": -0.03, "PBEsol": -0.03}, {"member": "TiN(001), 3.6 Å inside the electrode from interface 2", "note": "The defect's forces on r²SCAN's structure reach 0.6 eV/Å in PBEsol, so a relaxation of its own would lower that energy. In r²SCAN this glass's bands lie about 0.6 eV lower in its middle than near its faces, which a charged defect feels, and which the given edges average out. ", "HSE06": 0.02, "LAK": 0.02, "r²SCAN": 0.02, "PBEsol": 0.02}, {"member": "W(110) with 6.2 more O per nm², 3.8 Å inside the electrode from interface 1", "HSE06": 0.02, "LAK": 0.02, "r²SCAN": 0.02, "PBEsol": 0.02}], "agreement": {"margin": 0.02, "all methods": {"on_each_member's_sign": {"agree": 2, "disagree": 0, "too_close_to_tell": 4}, "on_each_pair's_order": {"agree": 8, "disagree": 0, "too_close_to_tell": 7}}, "LAK against HSE06": {"on_each_member's_sign": {"agree": 2, "disagree": 0, "too_close_to_tell": 4}, "on_each_pair's_order": {"agree": 8, "disagree": 0, "too_close_to_tell": 7}, "mean_difference": 0.00167, "mean_absolute_difference_as_percent_of_the_mean_size": 7.7, "mean_absolute_difference_in_changes_between_members_as_percent_of_their_mean_size": 12.2}, "r²SCAN against HSE06": {"on_each_member's_sign": {"agree": 2, "disagree": 0, "too_close_to_tell": 4}, "on_each_pair's_order": {"agree": 8, "disagree": 0, "too_close_to_tell": 7}, "mean_difference": 0.00167, "mean_absolute_difference_as_percent_of_the_mean_size": 7.7, "mean_absolute_difference_in_changes_between_members_as_percent_of_their_mean_size": 12.2}, "PBEsol against HSE06": {"on_each_member's_sign": {"agree": 2, "disagree": 0, "too_close_to_tell": 4}, "on_each_pair's_order": {"agree": 8, "disagree": 0, "too_close_to_tell": 7}, "mean_difference": 0.0, "mean_absolute_difference_as_percent_of_the_mean_size": 0.0, "mean_absolute_difference_in_changes_between_members_as_percent_of_their_mean_size": 0.0}}}]}